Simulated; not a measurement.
{"formula": "La4HfN5", "space_group": "I4", "property": "orbital make-up of the electronic states", "method": {"name": "r²SCAN, with Löwdin's projections of the states", "program": "our DFT code", "known_error": "In our tests on 61 crystals, our DFT code and VASP agreed within 0.05 eV on a centre and 1 point on a share nine times in ten, but another choice of orbitals often changes a share by 10 to 60% of itself, and typically moves a centre by 0.1 eV, or by 0.3 for an early metal's d and 0.7 for a metal's p."}, "notes": ["Our DFT code projects the states on free atoms' orbitals, made orthogonal by Löwdin's method, and our own script averages over energy, so counts and shares are approximate.", "A shell's centre is the mean energy of the middle 80% of its filled states, over all its element's atoms, and its marks are the means around their 10% and 90% points. Its count includes its share of the bonds, so a formally empty shell has one too.", "What a shell has below the lowest energy that is counted, as in the 2s bands of N, O and F, is left out, so its count can be short.", "Energies are from the Fermi level, and states are counted down to −12 eV. A shell may have gaps between its marks, so its centre is a mean and needn't be a level. Weight in a distant band can pull a mark far out, and the centre too.", "Densities of states are of both spins, and are converged to about 5%, except beside narrow peaks and in dips. Those at the Fermi level are averaged over about 0.1 eV, so beside a steep edge they take in its tail.", "The rest of the states lies in shells that aren't named, such as most elements' outer s, or in no orbital, as between the atoms. Most metals' empty p shells aren't projected on, so their neighbours' counts and shares take in part of that weight.", "The d shell of La is wide enough to take in part of the neighbours' states, so its weight in the filled states and at the Fermi level can be too high.", "The f shell of La is empty in the free atom, so its count is mixed in from other states, and its weight in the filled states and at the Fermi level depends much on the projection.", "These states are calculated without spin–orbit coupling, which would split Hf 5d."], "structure": {"cell": {"a": 8.048, "c": 5.293}, "sites": [["La", "8c", 0.1065, 0.2997, 0], ["Hf", "2a", 0, 0, 0.459], ["N", "2a", 0, 0, 0.0735], ["N", "8c", 0.0899, 0.267, 0.5024]], "relaxed_in": "r²SCAN", "starting_structure": "a calculated one from the Alexandria database"}, "values": {"filled_shells": {"La 5d": {"electrons_per_atom": 1.5, "centre_eV": -2.94, "lower_mark_eV": -4.3, "upper_mark_eV": -0.8}, "La 4f": {"electrons_per_atom": 0.2, "centre_eV": -2.53, "lower_mark_eV": -3.9, "upper_mark_eV": -1.3}, "Hf 5d": {"electrons_per_atom": 2.0, "centre_eV": -3.36, "lower_mark_eV": -4.1, "upper_mark_eV": -2.2}, "N 2p": {"electrons_per_atom": 4.0, "centre_eV": -2.95, "lower_mark_eV": -4.1, "upper_mark_eV": -1.9}}, "states_at_the_fermi_level_per_eV_per_atom": 0.21, "mean_states_per_eV_per_atom_in_ranges_from_the_fermi_level": {"−1.5 to 0 eV": 0.068, "−0.3 to 0 eV": 0.19, "0 to 0.3 eV": 0.24, "0 to 1.5 eV": 0.35}, "shares_at_the_fermi_level_percent": {"La 5d": 75, "N 2p": 11, "La 4f": 8, "Hf 5d": 4, "the rest": 3}, "states_at_the_fermi_level_per_eV_per_atom_of_its_element": {"La 5d": 0.4, "La 4f": 0.04, "Hf 5d": 0.089, "N 2p": 0.045}}, "ground_state": {"method": "r²SCAN", "program": "our DFT code", "energy_above_hull_meV_per_atom": 25, "magnetic_order": "none"}, "notes_on_the_results": {"notes": ["Within 1.5 eV of the Fermi level the density of states, per eV and atom and averaged over about 0.1 eV, is highest (0.53) at +1.35 eV. Unaveraged, it is under 0.002, as in a gap or a very light band, from about −1.44 to −0.84 eV."]}, "run_times": {"this_property": ["Our DFT code, r²SCAN single point with density of states (10 atoms, 8×8×8 k-mesh, 15×15×15 k-mesh for the density of states): 60 s on 16 vCPUs (AMD EPYC)."]}}